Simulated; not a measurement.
{"formula": "CsHgPuS3", "space_group": "Cmcm", "property": "electric field gradients and quadrupole couplings", "method": {"name": "r²SCAN+rVV10", "program": "dft", "known_error": "These runs use the DFT code's usual PAW data, as the ground state did."}, "notes": ["The gradients are for atoms at rest. Vzz is the tensor's principal value of largest size. A coupling is the size of eQVzz/h, for the isotope's tabulated quadrupole moment Q (Stone, IAEA, INDC(NDS)-0833, 2021). A site's number counts its element's sites in the structure's order.", "Spin–orbit coupling is left out, which can move the gradients at and beside Hg and Pu. In our tests it moved some heavy elements' by next to nothing, and Bi's in Bi₂Se₃ by over half.", "We haven't compared a gradient at Hg with measurement, so the known error doesn't cover it.", "The gradients are those of the magnetic state, whose order, uneven filling of the orbitals or slight distortion can give a site a gradient or an asymmetry that the structure's symmetry forbids. Where it makes a site's atoms differ, the largest is given. An NQR line leaves out the hyperfine field of that order, which would split it.", "The remaining notes are on the crystal's structure and ground state.", "A partly filled 5f shell has several states in r²SCAN, and a calculation can end in one that is up to 0.1 eV per atom above the lowest, with another gap and another ranking of the magnetic orders.", "r²SCAN puts the filled 5f levels of plutonium too high and the empty ones too low, so the real gap may be much wider than r²SCAN's.", "r²SCAN+rVV10 can choose the wrong magnetic order, or give one to a crystal that really has none."], "caution": "The crystal's structure or ground state is in some doubt; see the notes after the results.", "structure": {"cell": {"a": 4.195, "b": 15.277, "c": 10.82}, "sites": [["Cs", "4c", 0, 0.2627, 0.25], ["Hg", "4c", 0, 0.5524, 0.25], ["Pu", "4a", 0, 0, 0], ["S", "4c", 0, 0.9441, 0.25], ["S", "8f", 0, 0.3795, 0.5432]], "relaxed_in": "r²SCAN+rVV10", "starting_structure": "a calculated one from the Alexandria database"}, "values": {"sites": {"Cs": {"Vzz_1e21_V_per_m2": 5.82, "asymmetry": 0.04, "isotope": "133Cs", "quadrupole_coupling_size_MHz": 0.483, "highest_NQR_line_MHz": 0.104}, "Hg": {"Vzz_1e21_V_per_m2": -26.1, "asymmetry": 0.14, "Vzz_axis": "along c", "isotope": "201Hg", "quadrupole_coupling_size_MHz": 244, "highest_NQR_line_MHz": 122}, "Pu": {"Vzz_1e21_V_per_m2": null}, "S1": {"Vzz_1e21_V_per_m2": -7.45, "asymmetry": 0.73, "isotope": "33S", "quadrupole_coupling_size_MHz": 12.5, "highest_NQR_line_MHz": 6.79}, "S2": {"Vzz_1e21_V_per_m2": 12.2, "asymmetry": 0.02, "isotope": "33S", "quadrupole_coupling_size_MHz": 20.4, "highest_NQR_line_MHz": 10.2}}}, "ground_state": {"method": "r²SCAN+rVV10", "program": "dft", "energy_above_hull_meV_per_atom": 0, "magnetic_order": "ferromagnetic", "kind_of_order_is_decided_in_this_method": false}, "notes_on_the_results": {"notes": ["In 10²¹ V/m², Vzz comes out as +12.1 (asymmetry 0.69) at Pu. That isn't given as a value, since the f shell may be partly filled, and this calculation can't be relied on for which of its orbitals are filled.", "The remaining notes are on the crystal's structure and ground state.", "The ground state's moments on plutonium are the spins alone, without the orbital moments that spin–orbit coupling brings. The real moments on plutonium, and their order, may be quite different, or they may vanish.", "The magnetic order is undecided, since the lowest states are too close to rank with confidence."]}, "run_times": {"this_property": ["r²SCAN+rVV10 single point with electric field gradients (12 atoms, 120 k-points, spin-polarised): 1.7 min on 4 vCPUs (Intel Xeon)."]}}